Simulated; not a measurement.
{"formula": "PtAsP", "space_group": "P2_13", "property": "Seebeck coefficient against doping and temperature", "of": {"carriers": "electrons"}, "method": {"name": "Boltzmann equation at a constant relaxation time, on r²SCAN's bands with spin–orbit coupling", "program": "The DFT code and BoltzTraP2 26.3.1", "known_error": "In our tests on 18 doped crystals with gaps under 1 eV in r²SCAN, it missed 76 measured coefficients by 24 μV/K in the median, and nine in ten by under 100."}, "notes": ["BoltzTraP2 interpolated the bands from 255 k-points that symmetry leaves distinct, and misses further points near the edges by about 3 meV.", "Each mass is that of one parabolic band with as many electrons and the same conductivity or Seebeck coefficient. Those are of the electrons alone, and count the undoped crystal's own among them.", "While one sign of carrier conducts, the coefficient depends on how the relaxation time changes with energy, and not on its length. The second set of values has scattering in proportion to the density of states, which in doped crystals missed measurements by more, nearly always falling short, and sometimes had the wrong sign.", "Doping only moves the Fermi level in the static crystal's bands, which is crude at 10²¹ per cm³. Phonon drag and polarons are left out, and whether the crystal can be so doped or so heated isn't calculated."], "caution": "Some of these results are doubtful; see the notes after them.", "values": {"net_doping_per_cm3": [1e+18, 1e+19, 1e+20, 1e+21], "seebeck_coefficient_microvolt_per_K": {"300 K": [-402, -215, -81, -59], "600 K": [-529, -337, -178, -109], "900 K": [-188, -435, -270, -154]}, "seebeck_coefficient_with_scattering_by_density_of_states_microvolt_per_K": {"300 K": [-338, -155, -27, 47], "600 K": [-440, -246, -75, 41], "900 K": [-325, -318, -137, 4]}, "conductivity_over_relaxation_time_1e18_per_ohm_m_s": {"300 K": [0.13, 1.2, 11, 45], "600 K": [0.098, 0.96, 8.1, 42], "900 K": [0.14, 0.66, 5.9, 39]}, "undoped_seebeck_coefficient_microvolt_per_K": {"600 K": 83, "900 K": 136}, "undoped_seebeck_coefficient_with_scattering_by_density_of_states_microvolt_per_K": {"600 K": -344, "900 K": -146}, "undoped_conductivity_over_relaxation_time_1e18_per_ohm_m_s": {"600 K": 0.005, "900 K": 0.13}, "undoped_carriers_of_each_sign_per_cm3": {"600 K": 2.4e+16, "900 K": 8.2e+17}, "fermi_level_above_the_conduction_band_bottom_eV": {"300 K": [-0.05, 0.01, 0.14, 0.3], "600 K": [-0.18, -0.06, 0.09, 0.27], "900 K": [-0.33, -0.18, 0.01, 0.23]}, "conductivity_mass_in_electron_masses": {"300 K": [0.22, 0.23, 0.27, 0.63], "600 K": [0.29, 0.29, 0.35, 0.66], "900 K": [0.43, 0.43, 0.48, 0.72]}, "seebeck_mass_in_electron_masses": {"300 K": [0.49, 0.51, 0.6, 2.0], "600 K": [0.67, 0.68, 0.85, 2.0], "900 K": [1.1, 1.1, 1.2, 2.1]}, "highest_power_factor_over_relaxation_time_1e10_W_per_m_K2_s": {"300 K": 16, "600 K": 50, "900 K": 92}, "doping_at_that_power_factor_per_cm3": {"300 K": 1e+21, "600 K": 1e+21, "900 K": 1e+21}, "seebeck_coefficient_at_that_power_factor_microvolt_per_K": {"300 K": -59, "600 K": -109, "900 K": -154}, "with_a_coefficient_of_at_least_100_microvolt_per_K": {"highest_power_factor_over_relaxation_time_1e10_W_per_m_K2_s": {"300 K": 6.9}, "doping_at_that_power_factor_per_cm3": {"300 K": 4e+19}, "seebeck_coefficient_at_that_power_factor_microvolt_per_K": {"300 K": -122}}, "gap_of_these_bands_eV": 0.79}, "structure": {"cell": {"a": 5.866}, "sites": [["Pt", "4a", 0.2591, 0.2591, 0.2591], ["As", "4a", 0.636, 0.636, 0.636], ["P", "4a", 0.8628, 0.8628, 0.8628]], "relaxed_in": "r²SCAN", "starting_structure": "a calculated one from the Materials Project"}, "ground_state": {"method": "r²SCAN", "program": "dft", "energy_above_hull_meV_per_atom": 17, "magnetic_order": "none"}, "notes_on_the_results": {"notes": ["The undoped crystal's own electrons and holes change the coefficient by 10 μV/K or more up to 10¹⁹ per cm³ at 900 K, and the second set's often at heavier doping and lower temperature too. Those values hang on the gap, and on giving electrons and holes the same relaxation time. r²SCAN usually makes a gap too narrow. HSE06 gives these bands a gap of 1.10 eV.", "The bands have a gap of 0.79 eV, against a gap of 0.81 eV without spin–orbit coupling.", "Within 0.3 eV of their bottom, the conduction bands have minima at R (one valley, shared by 3 bands), at R (one valley, 0.21 eV higher), at a point near k = (0.1, 0.1, 0.1) (one valley, in one spin–orbit branch, 0.25 eV higher) and at Γ (one valley, 0.29 eV higher). Here k is in the reciprocal axes of the conventional cell. Valleys with a barrier of under 15 meV between them count as one. Where the coupling parts the spins, a valley that is named for a point may lie beside it.", "The undoped values hang on the gap, and the coefficient above all on the assumption that electrons and holes have the same relaxation time. At 600 and 900 K the two sets disagree even in its sign, so the bands alone don't settle it. At 600 K they hold only for a perfect crystal, since a real one's defects can outnumber so few carriers. At 300 K the gap is too wide for the sums to give them.", "The highest power factor is sought among the dopings of 10¹⁷ to 10²¹ per cm³ that give the coefficient the carriers' own sign, and leave the Fermi level within 0.5 eV of the gap. At 300, 600 and 900 K it is still rising at one of those limits. At 300 K its coefficient is under 100 μV/K in size, so the carriers' own conduction of heat would leave a poor thermoelectric.", "The remaining notes are on the crystal's structure and ground state.", "At its size, the gap in r²SCAN is typically 20 to 40% too narrow, by our tests, and can be under half the real one."]}, "run_times": {"this_property": ["r²SCAN+SOC single point with band energies, 4 runs (12 atoms, 5×5×5 k-mesh): from 13 s (bands at 14 k-points) to 49 s (bands at 113 k-points) on 16 vCPUs (AMD EPYC), summing to 2.1 min.", "BoltzTraP2, band interpolation and Boltzmann transport (12 atoms, 18 bands, 255 irreducible k-points): 13 s on 4 vCPUs (Intel Xeon).", "BoltzTraP2, band interpolation and search for valleys (12 atoms, 18 bands, 255 irreducible k-points): 10 s on 4 vCPUs (Intel Xeon).", "Together these used 35 vCPU-minutes."]}}